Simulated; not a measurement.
{"step": "AlH2(Cp)* → AlH(Cp)* + H*", "abbreviations": {"Cp": "cyclopentadienyl, C5H5"}, "face": "NiAl(110)", "about": "Part of a network of reactions for the thermal atomic layer deposition of NiAl on itself. The slab was cut from the crystal at rev-vdW-DF2's lattice (a = 2.881 Å), and is 6.2 Å thick, with its lowest 50% of atoms held and Al and Ni outermost. In rev-vdW-DF2 it had the lowest surface energy of 8 endings of 5 low-index faces that aren't polar, each in its smallest cell, at chemical potentials midway between those of the film's equilibria with its two neighbouring solids. In rev-vdW-DF2's tests of this slab with Cl, CO and an adatom, a finer k-mesh than the energies' moved an energy of adsorption by up to 0.02 eV (1.2%), a wider cell (where the site was the same) by 0.01 eV (1.1%), and more held layers by 0.04 eV (2.9%), where the percentages are of those energies' mean size.", "method": "Plane-wave PAW DFT in our DFT code. rev-vdW-DF2 made the structures and vibrations, from starts that learned potentials proposed, and r²SCAN+rVV10, optB88-vdW and RPBE are single points on those structures. optB88-vdW is close kin to rev-vdW-DF2, so their agreement shows little, and RPBE has no dispersion, so it binds large fragments too weakly. A star marks what is adsorbed. Each fragment is alone in its cell on a clean face, where a film that grows is crowded and rough. Energies are electronic, with no zero-point energy unless they say so. The slab is Al32Ni32, with its lowest 32 atoms held, in a cell of 0.94 nm² by 25 Å, with a dipole correction. Its k-mesh is 2×2 shifted for structures and 3×3 for energies, which are extrapolated from a Gaussian smearing of 0.2 eV. Each energy had a search for lower electronic states. rev-vdW-DF2's also tested for a magnet, and the other methods have spin only where it found one. Wavenumbers are with the slab held still, so by the reduced mass the stretch of a bond to one of its atoms is too low, by up to about half where that atom is much the lighter. Reactants and products are each at their lowest found, and apart, from runs that aren't among those timed here. Free molecules and solids were relaxed in rev-vdW-DF2 too, in cells and meshes of their own, and each method has one cutoff for them and the slab. Atoms count as bonded within 1.22 times the sum of their covalent radii plus 0.1 Å, and hollows of different stacking aren't told apart.", "search": "The learned potential PET-MAD began 18 scans and 40 guesses with the bonds half made, and refined the lowest, which it also tried at 24 other places. Another learned potential climbed from 32 copies of the lowest tops. DFT tried 4 of the lowest paths, and a lower one may exist. Moves between sites and conformers are taken to be faster than the step. One calculator jumped between all these structures, which is the likely cause of any warning on its trajectory's energy.", "known_errors": ["Against 15 barriers of small molecules on Ru, Rh, Ir and NiAl, derived from measurements (three are those of functionals that match molecular beams, one of them RPBE), the mean absolute error was 0.41 eV (46% of the mean size) in rev-vdW-DF2, 0.50 (55%) in r²SCAN+rVV10, 0.35 (39%) in optB88-vdW and 0.16 (18%) in RPBE. On average rev-vdW-DF2 put the 7 from the gas 0.56 eV (77%) too low, the 5 splittings on the surface 0.29 eV (31%) too low and the 3 recombinations 0.28 eV (22%) too high. In rev-vdW-DF2, 29 differences between them of over 0.2 eV (0.87 on average) were 58% off, and 86% had the right sign. So rev-vdW-DF2 missed our pass mark (0.2 eV and 25%, with differences under 50% off and 85% right in sign). RPBE met it. Trends between faces are barely tested. No measured case had a halogen, a precursor or a large ligand, or was on Mo or a silicide.", "In all 26 whole reactions that were checked against tabulated enthalpies (of metal halides, carbonyls and RuO₄), all four methods put the way from the gaseous precursor to the film too far uphill, by a mean 1.6 to 1.9 eV a molecule (47% to 57% of the mean size). Their spread doesn't show this error, and how it's shared among the steps is unknown.", "A random 162 steps were searched again on PET-MAD alone, about three times as hard and from another seed. In rev-vdW-DF2 its top was over 0.1 eV lower (about 14% of a typical barrier) in 24, and that much higher in 11. Only 10 of the lower ones were converged saddles that lead to the products, and those were at most 0.5 eV lower.", "As a test of the program alone, VASP made r²SCAN+rVV10 single points on the same structures for 1099 steps of smaller fragments without spin. Its barriers differed from our DFT code's by a mean 0.004 eV (0.6% of their mean size), and by at most 0.03."], "outcome": "On the lowest proposed path DFT found no saddle, and its start relaxed straight to the products. The top is no stationary point: DFT relaxed it with its reacting coordinates held where PET-MAD's path was highest, and with springs on any other bond within the adsorbate that was about to part.", "top_above_the_reactants_eV": {"rev-vdW-DF2": 0.04, "r²SCAN+rVV10": 0.06, "optB88-vdW": 0.02, "RPBE": 0.13, "range": "0.11 eV, of values near zero (0.04 eV without RPBE)"}, "top_above_the_free_molecule_eV": {"rev-vdW-DF2": -2.03, "r²SCAN+rVV10": -2.46, "optB88-vdW": -1.92, "RPBE": -1.16, "range": "1.30 eV, 69% of their mean size (0.54 eV without RPBE)", "signs": "agree"}, "reaction_energy_eV": {"rev-vdW-DF2": -0.13, "r²SCAN+rVV10": -0.13, "optB88-vdW": -0.14, "RPBE": -0.04, "range": "0.10 eV, 91% of their mean size (0.01 eV without RPBE)", "signs": "agree"}, "rates": {"about": "By transition-state theory, at kT/h over the highest in free energy of the top and the two sides, with no tunnelling, diffusion or count of equivalent paths. Where two fragments meet, a constant is per site, and is to be multiplied by both coverages. The adsorbate's atoms vibrate harmonically on a rigid slab, with imaginary modes and those under 50 cm⁻¹ raised to that, which understates the entropy of what is loosely bound.", "°C": [200, 300, 400], "forward": {"rev-vdW-DF2_zero_point_change_to_the_top_eV": 0.01, "rev-vdW-DF2_prefactor_over_the_top_at_300_°C_per_s": "7.3e+11", "log10_rate_constant_per_s": {"rev-vdW-DF2": [11.3, 11.4, 11.4], "r²SCAN+rVV10": [11.1, 11.2, 11.3], "optB88-vdW": [11.5, 11.6, 11.6], "RPBE": [10.4, 10.6, 10.8], "range": [1.1, 1.0, 0.8], "range_without_RPBE": [0.4, 0.4, 0.3]}}, "backward": {"rev-vdW-DF2_zero_point_change_to_the_top_eV": 0.0, "rev-vdW-DF2_prefactor_over_the_top_at_300_°C_per_s": "1.6e+12", "log10_rate_constant_per_s": {"rev-vdW-DF2": [10.3, 10.6, 10.9], "r²SCAN+rVV10": [10.1, 10.5, 10.7], "optB88-vdW": [10.4, 10.8, 11.0], "RPBE": [10.3, 10.6, 10.9], "range": [0.3, 0.3, 0.3], "range_without_RPBE": [0.3, 0.3, 0.3]}}, "from_the_gas": {"about": "Of an ideal gas that is trapped at every collision, and then either leaves or takes this step, on 15 sites a nm².", "collisions_per_site_and_s_at_10_Pa": [8300.0, 7600.0, 7000.0], "log10_chance_per_collision": {"rev-vdW-DF2": [0.0, 0.0, 0.0], "r²SCAN+rVV10": [0.0, 0.0, 0.0], "optB88-vdW": [0.0, 0.0, 0.0], "RPBE": [0.0, 0.0, 0.0], "range": [0.0, 0.0, 0.0], "range_without_RPBE": [0.0, 0.0, 0.0]}}}, "in_rev-vdW-DF2": {"apart": {"AlH2(Cp)*": "Al to 2 Al and 2 Ni; H to 1 Ni (×2)", "AlH(Cp)*": "Al to 2 Al and 2 Ni; H to 1 Al", "H*": "H to 1 Al and 2 Ni"}, "along_the_path": {"top": {"eV_against_the_top_on_the_structures_mesh": 0.0, "parting_Al1–H13_Å": 2.27, "bonded": "Al to 2 Al and 2 Ni; H to 1 Al; H to 1 Al and 1 Ni"}, "after": {"eV_against_the_top_on_the_structures_mesh": 0.0, "parting_Al1–H13_Å": 2.49, "bonded": "Al to 2 Al and 2 Ni; H to 1 Al; H to 1 Al and 1 Ni"}}, "at_the_top": {"bonds_to_the_slab_Å": {"Al1–Ni(s)": [2.44, 2.48], "Al1–Al(s)": [2.7, 2.97], "H12–Al(s)": [1.71], "H13–Ni(s)": [1.55], "H13–Al(s)": [2.03]}, "own_bonds_Å": {"Al1–C2": 2.23, "Al1–C4": 2.2, "C2–C4": 1.43, "Al1–C6": 2.28, "C4–C6": 1.43, "Al1–C8": 2.4, "C6–C8": 1.43, "Al1–C10": 2.37, "C2–C10": 1.43, "C8–C10": 1.41, "Al1–H12": 1.83}, "bader_charge_e": -0.12, "bader_charges_e": {"Al1": 1.88, "C2": -0.25, "C4": -0.24, "C6": -0.22, "C8": -0.16, "C10": -0.18}, "work_function_eV": {"clean": 4.89, "with_it": 4.18}, "d_band_centre_of_the_bonded_atoms_when_clean_eV": -1.53, "largest_move_of_a_slab_atom_Å": 0.14, "wavenumbers_cm-1": "44 46 48 109 142 166 205 214 319 434 470 579 596 604 782 784 814 835 840 875 886 998 1001 1007 1051 1055 1115 1247 1335 1338 1410 1415 1431 1597 3122 3129 3139 3142 3152", "structure_Å": "Al1 0.00 0.00 1.87; C2 0.76 0.66 3.86; H3 0.99 1.71 4.02; C4 -0.52 0.05 4.01; H5 -1.44 0.55 4.28; C6 -0.38 -1.34 3.68; H7 -1.19 -2.07 3.65; C8 0.99 -1.58 3.38; H9 1.41 -2.53 3.05; C10 1.69 -0.36 3.49; H11 2.75 -0.20 3.27; H12 -1.44 1.12 1.75; H13 0.84 1.99 1.19; Al(s) -1.60 1.18 0.05; Al(s) 1.90 -1.27 -0.03; Ni(s) 1.05 1.11 -0.08; Ni(s) -0.59 -1.21 -0.16; Al(s) 0.19 3.49 -0.01"}}, "notes": ["No barrier was sought between the gas and its adsorbed state."], "run_times": ["a search for a fragment's poses with the learned potential PET-MAD (77 atoms): 631 s on 16 vCPUs (AMD EPYC).", "a search for a step's saddles with the learned potential PET-MAD (77 atoms): 816 s on 16 vCPUs (AMD EPYC).", "rev-vdW-DF2 search for a saddle and its ends in our DFT code, with the learned potential PET-MAD choosing the steps, 2 runs (77 atoms): 391 to 852 s each on 16 vCPUs (AMD EPYC).", "rev-vdW-DF2 relaxation of a slab in our DFT code (64 atoms): 23 s on 16 vCPUs (AMD EPYC).", "rev-vdW-DF2 single point on a slab in our DFT code, with a search for lower electronic states, 3 runs (64 to 77 atoms): 12 to 231 s each on 16 vCPUs (AMD EPYC).", "r²SCAN+rVV10 single point on a slab in our DFT code, with a search for lower electronic states, 2 runs (64 to 77 atoms): 68 to 131 s each on 16 vCPUs (AMD EPYC).", "optB88-vdW single point on a slab in our DFT code, with a search for lower electronic states, 2 runs (64 to 77 atoms): 25 to 58 s each on 16 vCPUs (AMD EPYC).", "RPBE single point on a slab in our DFT code, with a search for lower electronic states, 2 runs (64 to 77 atoms): 17 to 34 s each on 16 vCPUs (AMD EPYC).", "searches for saddles and their ends with a learned potential, and not DFT (77 atoms): 20 s on one shared H100.", "rev-vdW-DF2 force constants of an adsorbate by finite differences in our DFT code, 3 runs (77 atoms): 266 to 409 s each on 16 vCPUs (AMD EPYC)."]}